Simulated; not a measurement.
{"formula": "Rb3PmF6", "space_group": "P2_1/c", "property": "relaxed structure and formation energy", "method": {"name": "r²SCAN", "program": "our DFT code", "known_error": "On compounds of trivalent lanthanides with 4f in the core in our tests, it missed measured volumes by 1.5% and five formation enthalpies by 0.1 eV per atom on average. Its competing phases and elements may have used any of our builds. Put on one zero, their energies agreed within 0.13 meV per atom in nine of ten, but about one magnetic run in fifty ended in another state."}, "notes": ["A learned potential took the relaxation's first steps, and DFT finished it. No distortion of lower symmetry was looked for, except any that an order of spins or orbitals brings, so the crystal may be unstable against one.", "The hull is built from a list of measured and predicted phases of these elements, in the same method. Most of those were relaxed by a learned potential and then loosely by DFT, which in a few left the potential's cell as it was.", "The density takes Pm's mass number as 145.", "A label such as Rb1 counts that element's sites, in the structure's order.", "The formation energy is relative to bcc Rb, double hcp Pm and F₂ molecules.", "Pm is calculated as trivalent, with its 4f electrons held in the core, so their moment and levels are left out. Its PAW file is pslibrary's, regenerated with an added f projector that was set by agreement with VASP.", "Holding 4f in the core leaves false steps in formation energy from one lanthanide to the next. The energy above the hull mostly cancels these steps. A frozen 4f shell overstates the lanthanides' contraction. In our r²SCAN tests against measured cells, insulators' volumes were typically 2% too large with Pr or Nd and 1 to 2% too small with Dy to Tm, against 0.5% too large with Y, La or Lu.", "Promethium has no stable isotope, so this crystal is radioactive.", "The gap in r²SCAN is usually too narrow, but the 4f levels that are left out, above all Pr's and Tb's, can really lie inside a wide gap, and make the real one narrower still."], "values": {"formation_energy_eV_per_atom": -3.506, "energy_above_hull_meV_per_atom": 36, "band_gap_eV": 7.02, "gap_is_direct": true, "least_direct_gap_eV": 7.02, "density_g_per_cm3": 3.96, "volume_Å3_per_atom": 21.63, "magnetic_order_without_4f_moments": "none", "dimensions_of_bonding": 3, "is_polar": false, "nearest_neighbours_Å": {"Pm–F": 2.26, "Rb–F": 2.72}, "neighbours": {"Rb1": "6 F (2 at 2.72, 2 at 2.78 and 2 at 2.81 Å) [RbF₆ octahedron, angles 82 to 98°]", "Rb2": "8 F at 2.78 to 3.63 Å [1 more F at 4.07 Å]", "Pm": "6 F (4 at 2.26 and 2 at 2.27 Å) [PmF₆ octahedron]", "F1": "1 Pm at 2.26 Å and 4 Rb (2 at 2.72 to 2.81 and 2 at 3.15 to 3.29 Å)", "F2": "1 Pm at 2.27 Å and 4 Rb (3 at 2.80 to 2.99 and 1 at 3.63 Å)", "F3": "1 Pm at 2.26 Å and 3 Rb (2 at 2.78 and 1 at 2.83 Å)"}, "shortest_distances_of_other_pairs_Å": {"Rb–Rb": 3.85, "Rb–Pm": 3.92}, "lowest_mixture_of_other_formulas": [{"formula": "Rb2PmF5", "space_group": "Pnma", "share_of_atoms": 0.8, "formation_energy_eV_per_atom": -3.709, "structure_is_from": "Alexandria"}, {"formula": "RbF", "space_group": "Fm-3m", "share_of_atoms": 0.2, "formation_energy_eV_per_atom": -2.87, "structure_is_from": "the Materials Project"}], "energy_above_that_mixture_meV_per_atom": 36}, "structure": {"cell": {"a": 6.641, "b": 6.922, "c": 11.39, "beta": 124.29}, "sites": [["Rb", "2a", 0, 0, 0], ["Rb", "4e", 0.2238, 0.0536, 0.7438], ["Pm", "2d", 0.5, 0, 0.5], ["F", "4e", 0.1756, 0.178, 0.4501], ["F", "4e", 0.2526, 0.7369, 0.424], ["F", "4e", 0.3967, 0.0627, 0.2774]], "relaxed_in": "r²SCAN", "before_relaxation": {"source": "a calculated one from the Alexandria database", "space_group": "P2_1/c", "cell": {"a": 6.729, "b": 6.977, "c": 11.622, "beta": 124.46}, "sites": [["Rb", "2a", 0, 0, 0], ["Rb", "4e", 0.2267, 0.0499, 0.7439], ["Pm", "2d", 0.5, 0, 0.5], ["F", "4e", 0.1787, 0.1774, 0.4515], ["F", "4e", 0.2558, 0.7366, 0.4259], ["F", "4e", 0.395, 0.0608, 0.2796]]}}, "notes_on_the_results": {"notes": ["Another structure of this formula, one built by analogy in space group Fm-3m, lies 74 meV per atom above the crystal.", "No moments survive from a start with parallel spins.", "The band gap is direct, at Γ."]}, "run_times": {"relaxation_and_ground_state": ["The learned potential PET-OMat, first guess at the structure, which DFT may not use (20 atoms): 8 s on 4 vCPUs (Intel Xeon).", "Our DFT code, r²SCAN single point (20 atoms, 24 k-points, spin-polarised): 36 s on 4 vCPUs (Intel Xeon).", "Our DFT code, r²SCAN single point (20 atoms, 96 k-points): 11 s on 16 vCPUs (Intel Xeon).", "Our DFT code, r²SCAN relaxation (20 atoms, 24 k-points, 5 steps): 7 s on 16 vCPUs (AMD EPYC).", "Our DFT code, r²SCAN single point with band energies, 2 runs (20 atoms, 24 k-points): 9 s (bands at 34 k-points) and 23 s (bands at 78 k-points) on 16 vCPUs (Intel Xeon).", "Together these used 16 vCPU-minutes."]}}